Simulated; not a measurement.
{"formula": "CaPtZnAl2", "space_group": "I4mm", "property": "relaxed structure and formation energy", "method": {"name": "r²SCAN", "program": "our DFT code", "known_error": "On alloys and other crystals with few anions or none in our tests, it missed measured formation enthalpies by 0.05 eV per atom and volumes by 1.5% on average. Its competing phases and elements may have used any of our builds. Put on one zero, their energies agreed within 0.13 meV per atom in nine of ten, but about one magnetic run in fifty ended in another state."}, "notes": ["A learned potential took the relaxation's first steps, and DFT finished it. No distortion of lower symmetry was looked for, except any that an order of spins or orbitals brings, so the crystal may be unstable against one.", "The values with spin–orbit coupling rest on a further run, with no atom moved. All the others leave it out. In our tests on six compounds, our DFT code and VASP differed by 0.01 eV per atom on average in the coupling's effect on the formation energy.", "The hull is built from a list of measured and predicted phases of these elements, in the same method. Most of those were relaxed by a learned potential and then loosely by DFT, which in a few left the potential's cell as it was.", "In our tests the cohesive energies of 22 transition metals missed by 0.4 eV per atom on average, and a compound carries its elements' errors in proportion.", "The states at the Fermi level are averaged over about 0.1 eV.", "The formation energy is relative to fcc Ca, fcc Pt, hcp Zn and fcc Al.", "Our list of phases has no other structure of this formula, so none was compared."], "values": {"formation_energy_eV_per_atom": -0.714, "energy_above_hull_meV_per_atom": 69, "cohesive_energy_eV_per_atom": 4.0, "band_gap_eV": 0.0, "states_at_fermi_level_per_eV_per_atom": 0.47, "unenhanced_sommerfeld_coefficient_mJ_per_K2_per_mol_of_atoms": 1.1, "density_g_per_cm3": 6.18, "volume_Å3_per_atom": 19.05, "magnetic_order": "none", "formation_energy_with_spin_orbit_eV_per_atom": -0.703, "band_gap_with_spin_orbit_eV": 0.0, "states_at_fermi_level_with_spin_orbit_per_eV_per_atom": 0.46, "dimensions_of_bonding": 3, "is_polar": true, "nearest_neighbours_Å": {"Pt–Al": 2.49, "Pt–Zn": 2.53, "Ca–Zn": 3.16}, "neighbours": {"Ca": "4 Zn at 3.16 Å, 4 Pt at 3.24 Å and 8 Al (4 at 3.43 and 4 at 3.48 Å)", "Pt": "4 Al at 2.49 Å, 1 Zn at 2.53 Å and 4 Ca at 3.24 Å", "Zn": "1 Pt at 2.53 Å, 4 Al at 2.63 Å and 4 Ca at 3.16 Å", "Al": "2 Pt at 2.49 Å, 2 Zn at 2.63 Å, 4 Al at 2.94 Å and 4 Ca (2 at 3.43 and 2 at 3.48 Å) [distorted cuboctahedron]"}, "lowest_mixture_of_other_formulas": [{"formula": "CaPtAl2", "space_group": "Cmcm", "share_of_atoms": 0.526, "formation_energy_eV_per_atom": -0.933, "structure_is_by_analogy": true}, {"formula": "CaZn5", "space_group": "P6/mmm", "share_of_atoms": 0.24, "formation_energy_eV_per_atom": -0.263, "structure_is_from": "the Materials Project"}, {"formula": "CaPt3Al5", "space_group": "Pnma", "share_of_atoms": 0.154, "formation_energy_eV_per_atom": -1.036, "structure_is_by_analogy": true}, {"formula": "Ca2Pt3Al9", "space_group": "Cmcm", "share_of_atoms": 0.08, "formation_energy_eV_per_atom": -0.869}], "energy_above_that_mixture_meV_per_atom": 69}, "structure": {"cell": {"a": 4.155, "c": 11.033}, "sites": [["Ca", "2a", 0, 0, 0], ["Pt", "2a", 0, 0, 0.377], ["Zn", "2a", 0, 0, 0.6066], ["Al", "4b", 0, 0.5, 0.2528]], "relaxed_in": "r²SCAN", "before_relaxation": {"source": "a calculated one from the Open Quantum Materials Database", "space_group": "I4mm", "cell": {"a": 4.16, "c": 11.24}, "sites": [["Ca", "2a", 0, 0, 0], ["Pt", "2a", 0, 0, 0.3793], ["Zn", "2a", 0, 0, 0.607], ["Al", "4b", 0, 0.5, 0.2546]]}}, "notes_on_the_results": {"notes": ["No lower state came from starting with parallel spins."]}, "run_times": {"relaxation_and_ground_state": ["The learned potential PET-MAD, first guess at the structure, which DFT may not use (5 atoms): 8 s on 4 vCPUs (AMD EPYC).", "Our DFT code, r²SCAN single point, 5 runs (5 atoms): from 8 s (400 k-points, light settings) to 15 s (864 k-points) on 4 vCPUs (Intel Xeon), summing to 61 s.", "Our DFT code, r²SCAN relaxation (5 atoms, 400 k-points, 6 steps): 19 s on 4 vCPUs (Intel Xeon).", "Our DFT code, r²SCAN single point with band energies (5 atoms, 512 k-points, bands at 187 k-points): 23 s on 4 vCPUs (Intel Xeon).", "Our DFT code, r²SCAN single point with density of states (5 atoms, 243 k-points, 1,944-point k-mesh for the density of states): 15 s on 4 vCPUs (Intel Xeon).", "Our DFT code, r²SCAN+SOC single point with density of states (5 atoms, 243 k-points, 1,944-point k-mesh for the density of states): 14 s on 16 vCPUs (Intel Xeon).", "Together these used 12 vCPU-minutes."]}}